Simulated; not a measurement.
{"fragment": "I", "formula": "I", "covered_by": "W*, 23 in the cell, or 18.5 a nm²", "face": "tetragonal WSi₂(112)", "about": "Part of a network of reactions for the thermal atomic layer deposition of WSi2 on itself. The slab was cut from the crystal at rev-vdW-DF2's lattice (a = 3.226, c = 7.858 Å), and is 8.4 Å thick, with its lowest 57% of atoms held and Si outermost. In rev-vdW-DF2 it had the lowest surface energy of 19 endings of 9 low-index faces that aren't polar, each in its smallest cell, at chemical potentials midway between those of the film's equilibria with its two neighbouring solids. In rev-vdW-DF2's tests of this slab with Cl, CO and an adatom, a finer k-mesh than the energies' moved an energy of adsorption by up to 0.005 eV (0.3%), a wider cell (where the site was the same) by 0.04 eV (2.4%), and more held layers by 0.09 eV (5.5%), where the percentages are of those energies' mean size. Its outer atoms shift off their symmetric places, in patterns that lie within 0.02 eV a cell of one another. The film is taken to be this form of the crystal, though it may grow in another, or be amorphous.", "method": "Plane-wave PAW DFT in our DFT code. rev-vdW-DF2 made the structures and vibrations, from starts that learned potentials proposed, and r²SCAN+rVV10, optB88-vdW and RPBE are single points on those structures. optB88-vdW is close kin to rev-vdW-DF2, so their agreement shows little. RPBE has no dispersion, so it binds large fragments too weakly, to the slab and to each other. A star marks what is adsorbed. Energies are electronic, with no zero-point energy unless they say so. PET-MAD ran with D3 dispersion. The slab is W24Si60, with its lowest 48 atoms held, in a cell of 1.24 nm² by 27.5 Å, with a dipole correction. Its k-mesh is 2×2 shifted for structures and 3×3 for energies, which are extrapolated from a Gaussian smearing of 0.2 eV. Each energy had a search for lower electronic states. rev-vdW-DF2's also tested for a magnet, and the other methods have spin only where it found one. In a bond or a structure the slab's atoms are marked (s) and the layer's (l), and z is from the slab's highest atom under the layer alone. Atoms count as bonded within 1.22 times the sum of their covalent radii plus 0.1 Å, and hollows of different stacking aren't told apart. Wavenumbers are with the slab held still, so by the reduced mass the stretch of a bond to one of its atoms is too low, by up to about half where that atom is much the lighter. The layer is held still too, so the stretch of a heavy atom's bond to one of its light atoms can be several times too low. The layer serves as the surface. Its atoms stay near their places in the lowest arrangement found in which all touch the slab, and none of the slab's moves by over about 1.8 Å. Each energy is taken against that layer alone. Whatever the equation names is added to the whole layer. Whether such a layer would form, or last at a process's temperature, isn't tested here.", "the_layer_alone_in_rev-vdW-DF2": {"copies_by_their_bonds": {"W to 1 Si": 8, "W to 5 Si and 2 W": 5, "W to 2 Si": 4, "W to 3 Si and 1 W": 3, "W to 2 Si and 1 W": 2, "W to 5 Si and 1 W": 1}, "contacts_of_bonding_length_between_copies": {"W–W": 73}}, "known_errors": ["Against 9 binding energies of H, O and small molecules on Ru, Rh and Ir, derived from measurements, the mean absolute error was 0.33 eV (29% of the mean size) in rev-vdW-DF2, 0.49 (43%) in r²SCAN+rVV10, 0.33 (29%) in optB88-vdW and 0.29 (25%) in RPBE. In rev-vdW-DF2, all of them were too strong. RPBE's error is mostly that of NH₃ and two alkanes, which it binds too weakly or not at all. In rev-vdW-DF2, 7 differences between them of over 0.2 eV (0.61 on average) were 25% off, and 100% had the right sign. So rev-vdW-DF2 missed our pass mark (0.2 eV and 25%, with differences under 50% off and 85% right in sign). Trends between faces are barely tested. No measured case had a halogen, a precursor or a large ligand, or was on Mo or a compound.", "That check is of clean faces. Among spectators only two values were checked, water's binding among O on Ru and CO's barrier to burning among O on Rh (with 0.44 of a layer, against the measured 0.5), and the mean absolute error was 0.18 eV (20% of the mean size) in rev-vdW-DF2, 0.33 (37%) in r²SCAN+rVV10, 0.18 (21%) in optB88-vdW and 0.27 (30%) in RPBE. These are too few for a pass.", "A lower arrangement may exist. A fragment that is no step's reactant has seldom had such a start.", "Of 161 random states and tops on covered faces, a search twice as long from another seed found one lower by over 0.1 eV for 29 (18%), by 1.12 eV at most, and only a higher one for 25. It found one for 1 of the 2 that had none.", "In 14 random cases with no spin in the narrower cells, VASP's r²SCAN+rVV10 gave the saddles' heights over their two ends within 0.008 eV of this program's on average (1.0% of their mean size), and 0.04 eV at worst."], "search": "The learned potential PET-MAD relaxed 32 starts. Another learned potential relaxed the lowest again, with more starts. DFT relaxed 5 of the proposed structures.", "reaction": "I(g) → I*", "its_energy_eV": {"covered": {"rev-vdW-DF2": -4.41, "r²SCAN+rVV10": -4.62, "optB88-vdW": -4.35, "RPBE": -3.82, "range": "0.80 eV, 19% of their mean size (0.27 eV without RPBE)", "signs": "agree"}, "clean": {"rev-vdW-DF2": -2.75, "r²SCAN+rVV10": -2.84, "optB88-vdW": -2.76, "RPBE": -2.35}}, "rise_from_the_clean_face_eV": {"rev-vdW-DF2": -1.66, "r²SCAN+rVV10": -1.78, "optB88-vdW": -1.59, "RPBE": -1.47, "range": "0.31 eV, 19% of their mean size (0.19 eV without RPBE)", "signs": "agree"}, "in_rev-vdW-DF2": {"bonded": "I to 3 W", "bonded_on_the_clean_face": "I to 1 Si", "bonds_to_the_slab_Å": {"I1–W(l)": [2.8, 2.88, 2.98]}, "bader_charge_e": -0.42, "work_function_eV": {"the_layer_alone": 4.53, "with_it": 4.39}, "wavenumbers_cm-1": "55 76 127", "structure_Å": "I1 0.00 0.00 4.52; W(l) 1.37 1.07 2.10; W(l) -0.03 -2.09 2.55; W(l) -1.78 0.68 2.47"}, "doubts": ["Some of these results are doubtful; see the notes after them."], "notes_on_the_results": {"doubts": ["The layer itself may not last. In rev-vdW-DF2 a structure of it in which a copy rose out of contact with the slab lay 0.14 eV lower, and was set aside."]}, "run_times": ["a search for a fragment's layers with the learned potential PET-MAD (112 atoms): 5,081 s on 16 vCPUs (AMD EPYC).", "anneals by molecular dynamics, and relaxations with a learned potential, and not DFT (107 atoms): 39 s on one shared H100.", "relaxations with a learned potential, and not DFT, 2 runs (107 to 108 atoms): 2 to 5 s each on one shared H100.", "rev-vdW-DF2 relaxation of a slab in our DFT code, 9 runs (107 to 108 atoms): 125 to 256 s each on 16 vCPUs (AMD EPYC, Intel Xeon).", "rev-vdW-DF2 single point on a slab in our DFT code, with a search for lower electronic states, 4 runs (107 to 108 atoms): 27 to 553 s each on 16 vCPUs (AMD EPYC, Intel Xeon).", "a search for a fragment's poses with the learned potential PET-MAD (108 atoms): 104 s on 16 vCPUs (Intel Xeon).", "r²SCAN+rVV10 single point on a slab in our DFT code, with a search for lower electronic states, 2 runs (107 to 108 atoms): 396 to 428 s each on 16 vCPUs (Intel Xeon).", "optB88-vdW single point on a slab in our DFT code, with a search for lower electronic states, 2 runs (107 to 108 atoms): 53 to 191 s each on 16 vCPUs (AMD EPYC, Intel Xeon).", "RPBE single point on a slab in our DFT code, with a search for lower electronic states, 2 runs (107 to 108 atoms): 47 to 58 s each on 16 vCPUs (AMD EPYC).", "rev-vdW-DF2 force constants of an adsorbate by finite differences in our DFT code (108 atoms): 161 s on 16 vCPUs (Intel Xeon)."]}